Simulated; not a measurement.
{"formula": "TlYS2", "space_group": "R-3m", "property": "band gap", "method": {"name": "HSE06, without phonons or spin–orbit coupling, but for the values that name the coupling", "program": "dft", "known_error": "In our tests on 150 semiconductors to which it gave 1 to 4 eV, HSE06 missed the measured gap by 0.3 eV on average, and was up to about 1 eV too narrow in ionic ones."}, "notes": ["The change that spin–orbit coupling makes to the gap is from HSE06 made self-consistent with it.", "In our tests on 16 gaps under 4 eV, HSE06 with the coupling was 0.2 eV narrower than measured on average, and it can be 1 eV narrower in an ionic crystal.", "Coordinates of k are in the reciprocal axes of the conventional cell."], "structure": {"cell": {"a": 3.994, "c": 22.37}, "sites": [["Tl", "3a", 0, 0, 0], ["Y", "3b", 0, 0, 0.5], ["S", "6c", 0, 0, 0.2334]], "relaxed_in": "r²SCAN+rVV10", "starting_structure": "a calculated one from the Materials Project"}, "values": {"band_gap_eV": 2.05, "gap_type": "indirect", "valence_top_at": "zone-boundary point k = (0, 0, 1.5)", "conduction_bottom_at": "zone-boundary point k = (0, 0.5, 1)", "least_direct_gap_eV": 3.26, "least_direct_gap_at": "zone-boundary point k = (0, 0, 1.5)", "band_gap_with_spin_orbit_eV": 1.92, "least_direct_gap_with_spin_orbit_eV": 3.13}, "ground_state": {"method": "r²SCAN+rVV10", "program": "dft", "energy_above_hull_meV_per_atom": 0, "band_gap_eV": 1.73, "band_gap_with_spin_orbit_eV": 1.59, "magnetic_order": "none"}, "notes_on_the_results": {"notes": ["The remaining notes are on the crystal's structure and ground state.", "An estimate puts this formula's other structure higher. It rests on a stored DFT result in the DFT code's r²SCAN, shifted by a fit to the scale of the DFT code's r²SCAN+rVV10. Only the shift depends on a structure that a learned potential relaxed."]}, "run_times": {"this_property": ["HSE06 single point with band energies, 3 runs (4 atoms): from 5 s (49 k-points, bands at 2 k-points) to 8 s (100 k-points, bands at 1 k-point) on 16 vCPUs (AMD EPYC), summing to 20 s.", "HSE06+SOC single point with band energies (4 atoms, 49 k-points, bands at 2 k-points): 28 s on 16 vCPUs (AMD EPYC).", "Together these used 13 vCPU-minutes."]}}